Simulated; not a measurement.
{"formula": "AgMnV2O7", "space_group": "C2", "property": "dielectric response", "method": {"name": "r²SCAN+U (U = 1.7 eV on Mn and 1 eV on V) finite displacements for the vibrations and the Born charges, by forces and Berry phases, and HSE06 perturbation theory for the electronic permittivity, at 0 K, in its magnetic order", "program": "dft", "known_error": "In our tests of this method on magnetic insulators in which HSE06 gave a value, most of them with a U, the electronic permittivity was typically 5% from the measured one (12 crystals, whose mean errors reached 10%), and the static one typically 7% (15, many measured at room temperature, whose mean errors reached 21%)."}, "notes": ["Perturbation theory here doesn't take r²SCAN with spin, so the electronic permittivity is HSE06's, on the same structure.", "The indices and the reflectance, at normal incidence, hold well below the gap and above the vibrations, and the polarisability is by Clausius and Mossotti's relation. A single permittivity is a mean over directions, and the single index and the reflectance follow from the mean electronic permittivity. The principal indices are listed lowest first, and the birefringence is their spread.", "Tensors have x along a and y in the plane of a and b, and a Born tensor is that of the atom at its site's listed position, with a row for each direction of the field. An element's sites are numbered in the structure's order.", "The listed frequencies are harmonic, at Γ and transverse, with each degenerate set given once. Stability away from Γ wasn't calculated.", "The static permittivity is for a cell that keeps its shape, so it leaves out any part from a piezoelectric strain.", "The remaining notes are on the crystal's structure and ground state.", "In our tests on oxides, the gap in r²SCAN with a U missed measured ones by 0.5 eV on average, and was about as often too wide as too narrow.", "r²SCAN+U can choose the wrong magnetic order, or give one to a crystal that really has none."], "caution": "Some of these results are doubtful; see the notes after them.", "structure": {"cell": {"a": 7.399, "b": 8.299, "c": 4.862, "beta": 106.3}, "sites": [["Ag", "2a", 0, 0, 0], ["Mn", "2a", 0, 0.3985, 0], ["V", "4c", 0.2032, 0.7388, 0.4173], ["O", "2b", 0, 0.8189, 0.5], ["O", "4c", 0.1216, 0.2264, 0.2638], ["O", "4c", 0.1472, 0.5561, 0.257], ["O", "4c", 0.2299, 0.3659, 0.802]], "relaxed_in": "r²SCAN+U (U = 1.7 eV on Mn and 1 eV on V)", "starting_structure": "a calculated one from the Open Quantum Materials Database"}, "values": {"static_permittivity": 15.9, "electronic_permittivity": 4.85, "ionic_permittivity": 11.0, "refractive_index": 2.2, "principal_refractive_indices": [2.047, 2.204, 2.346], "birefringence": 0.299, "reflectance_below_the_gap": 0.141, "electronic_polarisability_Å3_per_formula_unit": 19.2, "static_permittivity_tensor": [[13.9, 0, -5.9], [0, 10.3, 0], [-5.9, 0, 23.4]], "electronic_permittivity_tensor": [[4.39, 0, 0.47], [0, 4.86, 0], [0.47, 0, 5.31]], "born_charges_e": [{"site": "Ag", "mean": 1.15, "tensor": [[1.01, 0, 0.25], [0, 1.26, 0], [-0.05, 0, 1.16]]}, {"site": "Mn", "mean": 4.4, "tensor": [[3.79, 0, 0.82], [0, 4.16, 0], [0.21, 0, 5.25]]}, {"site": "V", "mean": 4.66, "tensor": [[4.75, -0.12, 0.29], [1.04, 4.42, 0.54], [-0.04, 0.52, 4.82]]}, {"site": "O1", "mean": -2.31, "tensor": [[-5.06, 0, 1.14], [0, -0.82, 0], [1.23, 0, -1.05]]}, {"site": "O2", "mean": -2.19, "tensor": [[-1.78, 0.27, -1.71], [0.44, -0.83, 0.81], [-1.52, 0.81, -3.95]]}, {"site": "O3", "mean": -2.31, "tensor": [[-1.08, -0.66, -0.4], [-0.82, -4.06, -2.01], [-0.26, -2.02, -1.79]]}, {"site": "O4", "mean": -1.78, "tensor": [[-1.75, 0.57, 0.7], [0.9, -1.83, -1.15], [1.12, -0.96, -1.76]]}], "infrared_active_frequencies_cm-1": [23, 86, 101, 118, 139, 156, 176, 191, 205, 230, 265, 281, 306, 318, 323, 339, 356, 370, 382, 383, 384, 439, 536, 660, 751, 766, 808, 835, 881, 896], "permittivity_that_each_adds": [4.13, 0.45, 0.04, 0.04, 0.02, 0.03, 1.72, 0.02, 0.14, 0.29, 0.15, 0.06, 0.11, 0.15, 0.01, 0.01, 0.14, 0.06, 0.59, 0.22, 0.11, 0.09, 0.01, 0.73, 0.79, 0.26, 0.47, 0.14, 0.04, 0.01], "other_optical_frequencies_cm-1": [], "highest_polar_longitudinal_frequency_cm-1": 973}, "ground_state": {"method": "r²SCAN+U", "program": "dft", "energy_above_hull_meV_per_atom": 10, "magnetic_order": "ferromagnetic"}, "notes_on_the_results": {"notes": ["Of the 11.0 that the ions add to the mean permittivity, 4.13 comes from the vibration at 23 cm⁻¹ (kinetic energy 71% Ag, 13% O and 11% V) and 1.72 from that at 176 cm⁻¹ (78% Mn and 13% O). The polar vibrations' mean frequency, weighted by what each adds and taken over inverse squares, is 37 cm⁻¹.", "The lowest optical vibration's kinetic energy is 71% Ag, 13% O and 11% V, and the highest one's 90% O.", "Where the gap without exact exchange is narrow or closed, as it is here, HSE06's electronic permittivity can be far off.", "For comparison, the crystal was relaxed again and calculated wholly in PBEsol, with a U of 3.9 eV on Mn and 2.4 eV on V. Its volume there is 0.1% smaller. Its gap on the k-mesh is then 0.47 eV. That gives a mean electronic permittivity of 7.64 and a static one of 18.7, with the lowest vibration at 24 cm⁻¹. That relaxation, and any run in PBEsol with phonons or Berry phases, count in this record's times, but not in its values."]}, "run_times": {"this_property": ["r²SCAN+U finite-difference Γ-point phonons with their ground state, 2 runs (11 atoms, spin-polarised): 12 min (288 k-points) and 49 min (1,080 k-points) on 16 vCPUs (Intel Xeon).", "r²SCAN+U single point with Berry-phase polarisation, 34 runs (11 atoms, 392 k-points, spin-polarised): 19 to 99 s each on 16 vCPUs, summing to 30 min.", "HSE06 single point (11 atoms, 60 k-points, spin-polarised): 1.7 min on 16 vCPUs (AMD EPYC).", "HSE06 DFPT permittivity and Born charges with their ground state (11 atoms, 60 k-points, further k-points of its own for the field's response, spin-polarised): 2.5 min on 32 vCPUs (AMD EPYC).", "PBEsol+U single point, 6 runs (11 atoms, spin-polarised): from 10 s (40 k-points, light settings) to 48 s (288 k-points) on 4 vCPUs (AMD EPYC), summing to 2.3 min.", "PBEsol+U search for the lowest filling of the orbitals, 2 runs (11 atoms, 3×3×3 k-mesh, spin-polarised, light settings): 8 to 40 s each on 4 vCPUs (AMD EPYC).", "PBEsol+U relaxation (11 atoms, 147 k-points, spin-polarised, 6 steps): 18 s on 16 vCPUs (AMD EPYC).", "PBEsol+U single point with band energies, 3 runs (11 atoms, 288 k-points, spin-polarised): from 18 s (bands at 33 k-points) to 26 s (bands at 267 k-points) on 16 vCPUs (AMD EPYC), summing to 64 s.", "PBEsol+U DFPT Γ-point phonons, permittivity and Born charges with their ground state (11 atoms, 288 k-points, further k-points of its own for the field's response, spin-polarised): 4.7 min on 16 vCPUs (Intel Xeon).", "PBEsol+U DFPT Γ-point phonons with their ground state (11 atoms, 1,080 k-points, spin-polarised): 10 min on 16 vCPUs (Intel Xeon).", "Together these used 31 vCPU-hours."]}}